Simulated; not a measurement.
{"formula": "Ca2ZnSb2", "space_group": "Ibam", "property": "band gap", "method": {"name": "HSE06, without phonons or spin–orbit coupling, but for the values that name the coupling", "program": "dft", "known_error": "In our tests on 27 semiconductors to which it gave under 1 eV, HSE06 missed the measured gap by 0.2 eV on average."}, "notes": ["The change that spin–orbit coupling makes to the gap is from HSE06 made self-consistent with it.", "In our tests on 16 gaps under 4 eV, HSE06 with the coupling was 0.2 eV narrower than measured on average, and it can be 1 eV narrower in an ionic crystal.", "Coordinates of k are in the reciprocal axes of the conventional cell."], "caution": "Some of these results are doubtful; see the notes after them.", "structure": {"cell": {"a": 6.627, "b": 12.993, "c": 6.485}, "sites": [["Ca", "8j", 0.2046, 0.3644, 0], ["Zn", "4a", 0, 0, 0.25], ["Sb", "8j", 0.2257, 0.1208, 0]], "relaxed_in": "r²SCAN+rVV10", "starting_structure": "a guess, made by putting other elements into another crystal's structure, and relaxing or resizing it with learned potentials"}, "values": {"band_gap_eV": 0.06, "gap_type": "indirect", "valence_top_at": "Γ", "conduction_bottom_at": "zone-boundary point k = (0, 1, 0)", "least_direct_gap_eV": 0.75, "least_direct_gap_at": "Γ", "band_gap_with_spin_orbit_eV": 0.0}, "ground_state": {"method": "r²SCAN+rVV10", "program": "dft", "energy_above_hull_meV_per_atom": 13, "band_gap_eV": 0.0, "band_gap_with_spin_orbit_eV": 0.0, "magnetic_order": "none"}, "notes_on_the_results": {"notes": ["With the coupling, any gap is under 0.05 eV.", "The remaining notes are on the crystal's structure and ground state.", "The crystal lies 13 meV per atom above another structure of this formula, one built by analogy with a form of Ca₂CdSb₂, in space group Pnma.", "The ground state's bands, in r²SCAN+rVV10, touch or overlap only slightly, and that functional can close a real gap."]}, "run_times": {"this_property": ["HSE06 single point with band energies, 5 runs (10 atoms): from 11 s (3×3×3 k-mesh, bands at 1 k-point) to 25 s (75 k-points, bands at 4 k-points) on 16 vCPUs (AMD EPYC), summing to 89 s.", "HSE06 single point (10 atoms, 48 k-points): 19 s on 16 vCPUs (AMD EPYC).", "HSE06+SOC single point (10 atoms, 48 k-points): 88 s on 16 vCPUs (AMD EPYC).", "Together these used 52 vCPU-minutes."]}}